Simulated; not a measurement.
{"material": "amorphous SiO₂/largely crystalline HfO₂ with an oxide layer of 50% P and 50% Y", "family": "dipole layers between amorphous silica and largely crystalline hafnia", "design": {"dopant": "P", "codopant": "Y", "share": 50}, "added_cations_1e14_per_cm2": {"P": 3.63, "Y": 3.63}, "method": "Learned potentials made this structure. NEP89 quenched the two films, and PET-MAD relaxed them, and then, with every mass set to 25 u, melted the middle of the stack at 5000 K, held it at 3200 K for 4.5 ps, cooled it to 1400 K in 9 ps and then to 100 K, and relaxed it. r²SCAN at 500 eV (PAW, Γ point, dipole correction) then relaxed it for up to 12 steps, towards 0.12 eV/Å. Atoms tagged 0 stayed where the potentials put them, and those tagged 2 moved as one body. A threshold shift is the vacuum step of a blank, which is the same stack with a layer of HfO₂, less this stack's. In trials with P alone, no chain of bonds joined the silica to the hafnia in 3 of 16 cells. The shift of such a cell is that of two separate faces with the oxide between them, and not of a bonded gate stack.", "check_against_measurements": "This method missed its check: for six elements, differences between mean shifts were 0.32 V off, where 0.25 was allowed and predicting no change gives 0.44. That supports a large change's direction, and not its size. The other quantities are unchecked. No measured shift was compared for P. Measured with Y alone, in other stacks: −0.14 V for 0.1 nm of its oxide, and −0.22 V for 0.7 nm (Zheng et al., IEEE Transactions on Electron Devices, 2022).", "limits": "There is no silicon channel, gate metal or fixed charge, and the layer was put at the interface by hand. The potentials have no explicit long-range electrostatics. PET-MAD's energies favour large dipoles more than r²SCAN's do, so it probably exaggerates differences between layers. The slab's free faces can set its gap.", "note": "This is one small glass. Its step scatters by about 0.8 V from glass to glass, so only the mean of many is a prediction. A state's shares are as the DFT code divides it among the atoms, and another division would give other shares.", "caution": "Some of these results are doubtful; see the notes after them.", "zero_of_the_shifts": "The blank only adds HfO₂ to HfO₂, which should shift nothing, yet its vacuum step lies 0.26 ± 0.05 V from that of the stack with no layer, for an unknown cause. So the zero of these shifts is unsure by about that much, and those from the blank were mostly more negative than the measured ones.", "threshold_shift_of_all_cells_V": {"mean": -0.352, "standard_error": 0.103, "cells": 126, "mean_from_the_stack_with_no_layer": -0.091}, "r2SCAN": {"vacuum_step_hafnia_less_silica_eV": -0.359, "slab_gap_eV": 4.065, "highest_filled_state_shares": {"Si": 0.0, "O": 0.95, "Hf": 0.05, "Y": 0.0, "P": 0.0}, "lowest_empty_state_shares": {"Si": 0.37, "O": 0.61, "Hf": 0.01, "Y": 0.01, "P": 0.0}, "threshold_shift_V": -1.167, "largest_force_left_eV_per_angstrom": 0.099, "dopants": {"P": {"effective_coordination_number": 3.93, "oxygen_bond_angstrom": 1.537, "share_of_its_oxygens_on_Si": 0.25, "share_of_its_oxygens_on_Hf": 0.25}, "Y": {"effective_coordination_number": 5.02, "oxygen_bond_angstrom": 2.255, "share_of_its_oxygens_on_Si": 0.14, "share_of_its_oxygens_on_Hf": 0.62}}, "Si_O_Si_bridges": 44, "oxygens_on_one_Si": 8, "O_O_bonds": 0}, "structure_from_the_learned_potentials": {"cell_angstrom": [10.5, 10.5, 30.0], "elements": "Si Si O O Si O Si O Si Si O O O O O O Si O O Si O O Si O O O O O Si O O O O Si O O Si Si O O Si O Si Si O O Si Si O O O O O O Si O O O O O O O Si O O Si O Si Si O O Si O O O Hf Hf O Hf Hf O Hf Hf O O O O O O Hf O O O O O O O O O Hf Hf O O O Hf Hf O O O Hf O O O O Hf O Hf O O Hf Hf O Hf Hf Hf Hf O O O O O Hf O Hf O O O O O Hf O O O Hf O Y O O Y P Y O O O O P O O O O P O Y O O P O O", "tags": "101011110001111000100001101100000001100111100011101010011100011000010001112212221112122122111221222121121112122221211122121121211122221121211122111111111111111111111111", "positions_angstrom": [[9.679, 3.818, 11.902], [3.743, 7.962, 6.269], [8.382, 4.705, 11.528], [6.683, 7.696, 8.164], [4.015, 4.862, 14.076], [1.285, 7.819, 9.599], [6.186, 10.25, 13.624], [2.712, 5.62, 9.288], [7.82, 4.75, 7.322], [2.595, 2.684, 7.598], [5.491, 1.182, 6.435], [2.033, 10.055, 12.313], [3.842, 3.908, 15.362], [0.75, 6.37, 14.626], [4.162, 10.315, 10.744], [7.615, 5.301, 8.84], [2.109, 6.927, 8.578], [10.08, 1.79, 8.434], [6.67, 6.636, 10.638], [6.416, 6.373, 9.048], [4.412, 10.348, 8.397], [3.906, 3.559, 7.917], [4.159, 0.345, 6.861], [9.233, 2.648, 12.933], [4.619, 0.043, 13.278], [9.396, 4.462, 7.158], [5.354, 1.896, 10.989], [3.168, 1.981, 12.131], [6.806, 7.455, 6.552], [1.114, 6.364, 7.446], [6.284, 1.548, 8.931], [2.072, 2.208, 9.034], [2.573, 7.153, 5.416], [4.028, 4.717, 9.038], [5.128, 5.672, 8.385], [10.462, 3.365, 10.549], [10.184, 8.035, 9.683], [6.64, 1.864, 7.366], [7.368, 5.939, 6.296], [4.829, 3.953, 12.949], [0.499, 10.253, 11.727], [7.8, 3.368, 17.071], [8.853, 1.163, 13.506], [9.496, 8.738, 6.624], [3.752, 9.564, 5.968], [1.523, 3.654, 6.925], [3.473, 0.35, 12.138], [0.562, 2.128, 9.663], [4.236, 4.093, 10.493], [0.493, 5.216, 5.229], [6.958, 7.032, 14.438], [6.892, 3.44, 7.089], [0.149, 4.805, 12.768], [9.544, 8.254, 8.185], [1.056, 6.641, 5.854], [9.401, 6.732, 10.206], [10.163, 9.132, 10.884], [0.666, 0.939, 10.686], [3.296, 7.754, 7.833], [2.926, 1.389, 6.707], [8.011, 1.134, 6.968], [9.987, 0.189, 12.902], [4.403, 3.012, 11.692], [10.473, 7.84, 5.671], [5.292, 7.533, 5.936], [9.605, 1.288, 6.94], [10.063, 10.273, 6.559], [5.038, 0.781, 9.727], [0.107, 3.94, 6.221], [7.954, 8.522, 6.082], [10.096, 2.412, 5.832], [8.19, 6.268, 11.162], [3.08, 3.945, 18.794], [8.383, 2.647, 19.968], [1.824, 3.94, 22.954], [8.544, 0.439, 24.336], [2.6, 3.727, 16.834], [4.542, 7.444, 22.761], [3.297, 0.441, 24.346], [5.958, 2.19, 23.236], [4.148, 1.673, 17.034], [4.196, 7.482, 20.614], [1.41, 2.039, 19.364], [9.795, 3.943, 22.75], [3.128, 2.12, 20.554], [9.794, 0.442, 22.754], [4.593, 2.194, 24.712], [0.289, 7.296, 18.937], [4.543, 0.445, 22.758], [0.711, 5.691, 23.236], [0.408, 3.938, 19.1], [2.782, 7.471, 19.105], [0.528, 5.708, 21.057], [9.792, 7.442, 22.751], [1.823, 7.443, 22.956], [7.77, 0.216, 18.014], [9.841, 2.194, 24.71], [7.401, 9.192, 24.76], [7.401, 5.687, 24.765], [8.349, 9.756, 16.251], [5.958, 9.191, 23.238], [5.511, 7.414, 18.998], [4.4, 6.327, 14.537], [2.15, 2.191, 24.771], [9.683, 7.276, 20.689], [1.473, 9.134, 19.447], [0.501, 0.334, 19.181], [2.152, 9.192, 24.77], [0.421, 8.865, 21.081], [3.296, 7.441, 24.348], [7.073, 0.441, 22.944], [4.543, 3.948, 22.76], [1.823, 0.441, 22.958], [5.682, 5.819, 21.142], [0.71, 2.191, 23.24], [5.626, 2.124, 20.981], [6.873, 5.924, 19.52], [7.194, 8.332, 17.169], [9.842, 9.187, 24.71], [8.547, 7.437, 24.337], [9.662, 3.848, 20.684], [7.4, 2.188, 24.759], [4.266, 0.442, 20.739], [6.753, 9.156, 18.953], [0.709, 9.19, 23.239], [1.758, 5.653, 19.307], [7.073, 3.941, 22.946], [5.678, 9.269, 20.93], [8.44, 5.564, 20.733], [5.279, 0.334, 18.831], [7.07, 7.439, 22.952], [3.296, 3.941, 24.347], [9.842, 5.688, 24.707], [8.546, 3.938, 24.335], [1.222, 2.324, 17.193], [9.997, 8.879, 16.733], [4.593, 5.692, 24.722], [9.016, 1.137, 15.148], [2.15, 5.692, 24.767], [4.38, 3.88, 20.562], [7.998, 7.968, 19.874], [6.386, 9.842, 15.161], [4.595, 9.194, 24.716], [5.956, 5.689, 23.243], [8.433, 5.644, 18.042], [9.892, 2.883, 16.176], [1.626, 5.466, 17.209], [2.894, 0.23, 18.665], [10.336, 6.793, 16.659], [7.801, 4.914, 16.808], [6.812, 2.183, 18.795], [3.233, 5.604, 20.748], [6.727, 8.915, 12.768], [0.984, 3.876, 14.982], [8.475, 7.167, 12.488], [7.719, 7.972, 13.564], [8.947, 5.042, 15.761], [4.284, 9.52, 16.925], [7.283, 0.89, 13.175], [6.432, 5.497, 16.6], [1.092, 5.062, 13.979], [0.528, 2.374, 21.137], [5.474, 7.582, 15.926], [8.727, 8.783, 14.354], [5.854, 4.193, 19.167], [4.104, 0.311, 17.67], [2.496, 5.0, 13.343], [3.06, 9.285, 20.826]]}, "structure_after_r2SCAN": {"cell_angstrom": [10.5, 10.5, 30.0], "elements": "Si Si O O Si O Si O Si Si O O O O O O Si O O Si O O Si O O O O O Si O O O O Si O O Si Si O O Si O Si Si O O Si Si O O O O O O Si O O O O O O O Si O O Si O Si Si O O Si O O O Hf Hf O Hf Hf O Hf Hf O O O O O O Hf O O O O O O O O O Hf Hf O O O Hf Hf O O O Hf O O O O Hf O Hf O O Hf Hf O Hf Hf Hf Hf O O O O O Hf O Hf O O O O O Hf O O O Hf O Y O O Y P Y O O O O P O O O O P O Y O O P O O", "tags": "101011110001111000100001101100000001100111100011101010011100011000010001112212221112122122111221222121121112122221211122121121211122221121211122111111111111111111111111", "positions_angstrom": [[9.542, 3.626, 11.919], [3.743, 7.962, 6.269], [8.323, 4.572, 11.441], [6.683, 7.696, 8.164], [3.875, 4.624, 14.074], [1.262, 7.802, 9.596], [6.096, 10.044, 13.636], [2.719, 5.625, 9.288], [7.82, 4.75, 7.322], [2.595, 2.684, 7.598], [5.491, 1.182, 6.435], [2.01, 9.928, 12.281], [3.703, 3.689, 15.372], [0.634, 6.046, 14.692], [4.186, 10.241, 10.726], [7.615, 5.301, 8.84], [2.109, 6.927, 8.578], [10.08, 1.79, 8.434], [6.66, 6.596, 10.633], [6.416, 6.373, 9.048], [4.412, 10.348, 8.397], [3.906, 3.559, 7.917], [4.159, 0.345, 6.861], [9.007, 2.489, 12.931], [4.551, -0.09, 13.271], [9.396, 4.462, 7.158], [5.346, 1.84, 10.982], [3.116, 1.855, 12.05], [6.806, 7.455, 6.552], [1.114, 6.364, 7.446], [6.284, 1.548, 8.931], [2.072, 2.208, 9.034], [2.573, 7.153, 5.416], [4.028, 4.717, 9.038], [5.128, 5.672, 8.385], [10.416, 3.144, 10.637], [10.153, 7.974, 9.69], [6.64, 1.864, 7.366], [7.368, 5.939, 6.296], [4.741, 3.779, 12.955], [0.478, 10.145, 11.704], [7.51, 3.009, 16.979], [8.764, 0.977, 13.515], [9.496, 8.738, 6.624], [3.752, 9.564, 5.968], [1.523, 3.654, 6.925], [3.443, 0.227, 12.106], [0.577, 2.015, 9.676], [4.201, 4.03, 10.478], [0.493, 5.216, 5.229], [6.911, 6.808, 14.484], [6.892, 3.44, 7.089], [0.002, 4.6, 12.793], [9.544, 8.254, 8.185], [1.056, 6.641, 5.854], [9.386, 6.653, 10.194], [10.086, 9.022, 10.923], [0.715, 0.711, 10.541], [3.296, 7.754, 7.833], [2.926, 1.389, 6.707], [8.011, 1.134, 6.968], [9.993, 0.146, 12.873], [4.341, 2.912, 11.654], [10.473, 7.84, 5.671], [5.292, 7.533, 5.936], [9.605, 1.288, 6.94], [10.063, 10.273, 6.559], [5.056, 0.736, 9.73], [0.107, 3.94, 6.221], [7.954, 8.522, 6.082], [10.096, 2.412, 5.832], [8.171, 6.152, 11.136], [2.728, 3.445, 18.761], [7.986, 2.228, 19.862], [1.467, 3.456, 22.856], [8.187, -0.045, 24.237], [2.405, 3.276, 16.764], [4.186, 6.961, 22.662], [2.94, -0.043, 24.247], [5.601, 1.707, 23.137], [3.909, 1.29, 16.997], [3.875, 7.028, 20.496], [1.109, 1.589, 19.266], [9.438, 3.46, 22.651], [2.796, 1.63, 20.486], [9.437, -0.042, 22.655], [4.236, 1.711, 24.613], [-0.027, 6.802, 18.857], [4.186, -0.039, 22.659], [0.354, 5.207, 23.137], [-0.004, 3.434, 18.921], [2.462, 6.982, 19.001], [0.19, 5.193, 20.953], [9.435, 6.959, 22.652], [1.466, 6.959, 22.857], [7.534, -0.17, 18.029], [9.484, 1.71, 24.611], [7.044, 8.708, 24.661], [7.044, 5.203, 24.666], [8.19, 9.468, 16.279], [5.601, 8.707, 23.139], [5.225, 7.001, 18.865], [4.247, 6.11, 14.448], [1.794, 1.708, 24.672], [9.36, 6.783, 20.605], [1.127, 8.664, 19.332], [0.202, -0.113, 19.088], [1.795, 8.708, 24.672], [0.092, 8.384, 20.971], [2.939, 6.958, 24.249], [6.716, -0.043, 22.846], [4.186, 3.465, 22.662], [1.466, -0.042, 22.859], [5.349, 5.375, 21.036], [0.354, 1.707, 23.141], [5.287, 1.659, 20.872], [6.541, 5.474, 19.43], [7.019, 7.991, 17.11], [9.486, 8.704, 24.612], [8.19, 6.954, 24.238], [9.314, 3.366, 20.576], [7.043, 1.705, 24.66], [3.944, -0.03, 20.642], [6.499, 8.734, 18.907], [0.353, 8.707, 23.14], [1.431, 5.171, 19.23], [6.716, 3.458, 22.847], [5.348, 8.794, 20.846], [8.103, 5.09, 20.634], [4.986, -0.138, 18.734], [6.713, 6.955, 22.853], [2.939, 3.457, 24.248], [9.485, 5.205, 24.608], [8.189, 3.455, 24.236], [1.038, 1.868, 17.094], [9.809, 8.524, 16.768], [4.236, 5.208, 24.623], [8.897, 0.902, 15.155], [1.793, 5.208, 24.668], [4.048, 3.407, 20.478], [7.684, 7.505, 19.827], [6.28, 9.671, 15.181], [4.238, 8.71, 24.618], [5.599, 5.205, 23.144], [8.13, 5.265, 17.963], [9.709, 2.626, 16.274], [1.332, 4.966, 17.158], [2.601, -0.233, 18.514], [10.058, 6.424, 16.625], [7.524, 4.549, 16.712], [6.449, 1.769, 18.646], [2.908, 5.141, 20.659], [6.56, 8.659, 12.81], [0.816, 3.518, 14.938], [8.405, 6.984, 12.509], [7.613, 7.765, 13.579], [8.694, 4.693, 15.693], [4.03, 9.152, 16.747], [7.226, 0.617, 13.129], [6.165, 5.141, 16.482], [0.952, 4.756, 14.005], [0.191, 1.921, 21.022], [5.287, 7.274, 15.892], [8.613, 8.632, 14.318], [5.487, 3.764, 19.057], [3.83, -0.108, 17.569], [2.349, 4.698, 13.354], [2.729, 8.822, 20.695]]}, "notes_on_the_results": {"known_limit": "The melt's height was fixed by an assumed volume for each oxide, mostly near its crystal's, so the added thickness largely repeats that input, and says little about which volumes suit a glass. Also, the blank's own HfO₂ opens about two Si–O–Si bridges a cell, and leaves about four more oxygens on one Si, so a gain in bridges against the blank needn't mean that a layer makes any. "}, "run_times": ["melt and quench of 2 cells with the learned potential PET-MAD, 64 runs (168 atoms): 2,067 to 4,628 s each on 4 vCPUs (AMD EPYC, Intel Xeon).", "r²SCAN relaxation, 128 runs (168 atoms): 126 to 1,154 s each on 16 vCPUs (AMD EPYC, Intel Xeon).", "HSE06 single point, 4 runs (168 atoms): 426 to 1,003 s each on 16 vCPUs (AMD EPYC, Intel Xeon)."]}